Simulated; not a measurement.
{"step": "CH3NCH* → CH3NC* + H*", "face": "RhAl(110)", "about": "Part of a network of reactions for the thermal atomic layer deposition of RhAl on itself. The slab was cut from the crystal at rev-vdW-DF2's lattice (a = 2.990 Å), and is 6.4 Å thick, with its lowest 50% of atoms held and Al and Rh outermost. In rev-vdW-DF2 it had the lowest surface energy of 8 endings of 5 low-index faces that aren't polar, each in its smallest cell, at chemical potentials midway between those of the film's equilibria with its two neighbouring solids. In rev-vdW-DF2's tests of this slab with Cl, CO and an adatom, a finer k-mesh than the energies' moved an energy of adsorption by up to 0.04 eV (2.3%), a wider cell (where the site was the same) by 0.009 eV (0.5%), and more held layers by 0.06 eV (3.7%), where the percentages are of those energies' mean size.", "method": "Plane-wave PAW DFT in our DFT code. rev-vdW-DF2 made the structures and vibrations, from starts that learned potentials proposed, and r²SCAN+rVV10, optB88-vdW and RPBE are single points on those structures. optB88-vdW is close kin to rev-vdW-DF2, so their agreement shows little, and RPBE has no dispersion, so it binds large fragments too weakly. A star marks what is adsorbed. Each fragment is alone in its cell on a clean face, where a film that grows is crowded and rough. Energies are electronic, with no zero-point energy unless they say so. The slab is Al32Rh32, with its lowest 32 atoms held, in a cell of 1.01 nm² by 25 Å, with a dipole correction. Its k-mesh is 2×2 shifted for structures and 3×3 for energies, which are extrapolated from a Gaussian smearing of 0.2 eV. Each energy had a search for lower electronic states. rev-vdW-DF2's also tested for a magnet, and the other methods have spin only where it found one. Wavenumbers are with the slab held still, so by the reduced mass the stretch of a bond to one of its atoms is too low, by up to about half where that atom is much the lighter. Reactants and products are each at their lowest found, and apart, from runs that aren't among those timed here. Atoms count as bonded within 1.22 times the sum of their covalent radii plus 0.1 Å, and hollows of different stacking aren't told apart.", "search": "The learned potential PET-MAD began 18 scans and 40 guesses with the bonds half made, and refined the lowest, which it also tried at 24 other places. Another learned potential climbed from 32 copies of the lowest tops. DFT tried 3 of the lowest paths, and a lower one may exist. Moves between sites and conformers are taken to be faster than the step. One calculator jumped between all these structures, which is the likely cause of any warning on its trajectory's energy.", "known_errors": ["Against 15 barriers of small molecules on Ru, Rh, Ir and NiAl, derived from measurements (three are those of functionals that match molecular beams, one of them RPBE), the mean absolute error was 0.41 eV (46% of the mean size) in rev-vdW-DF2, 0.50 (55%) in r²SCAN+rVV10, 0.35 (39%) in optB88-vdW and 0.16 (18%) in RPBE. On average rev-vdW-DF2 put the 7 from the gas 0.56 eV (77%) too low, the 5 splittings on the surface 0.29 eV (31%) too low and the 3 recombinations 0.28 eV (22%) too high. In rev-vdW-DF2, 29 differences between them of over 0.2 eV (0.87 on average) were 58% off, and 86% had the right sign. So rev-vdW-DF2 missed our pass mark (0.2 eV and 25%, with differences under 50% off and 85% right in sign). RPBE met it. Trends between faces are barely tested. No measured case had a halogen, a precursor or a large ligand, or was on Mo or a silicide.", "A random 162 steps were searched again on PET-MAD alone, about three times as hard and from another seed. In rev-vdW-DF2 its top was over 0.1 eV lower (about 14% of a typical barrier) in 24, and that much higher in 11. Only 10 of the lower ones were converged saddles that lead to the products, and those were at most 0.5 eV lower.", "As a test of the program alone, VASP made r²SCAN+rVV10 single points on the same structures for 1099 steps of smaller fragments without spin. Its barriers differed from our DFT code's by a mean 0.004 eV (0.6% of their mean size), and by at most 0.03."], "outcome": "The top is a saddle that was converged on DFT's forces, with a negative curvature along its mode. DFT relaxations from its two sides gave the structures before and after it. Those could stop at 0.05 eV/Å, so either may be a shelf and no true minimum.", "top_above_the_reactants_eV": {"rev-vdW-DF2": 1.09, "r²SCAN+rVV10": 1.15, "optB88-vdW": 1.13, "RPBE": 0.87, "range": "0.28 eV, 26% of their mean size (0.06 eV without RPBE)"}, "reaction_energy_eV": {"rev-vdW-DF2": 0.04, "r²SCAN+rVV10": 0.0, "optB88-vdW": 0.05, "RPBE": -0.34, "range": "0.39 eV, 363% of their mean size (0.05 eV without RPBE)", "signs": "differ, but only by RPBE's"}, "rates": {"about": "By transition-state theory, at kT/h over the highest in free energy of the top and the two sides, with no tunnelling, diffusion or count of equivalent paths. Where two fragments meet, a constant is per site, and is to be multiplied by both coverages. The adsorbate's atoms vibrate harmonically on a rigid slab, with imaginary modes and those under 50 cm⁻¹ raised to that, which understates the entropy of what is loosely bound.", "°C": [200, 300, 400], "forward": {"rev-vdW-DF2_zero_point_change_to_the_top_eV": -0.16, "rev-vdW-DF2_prefactor_over_the_top_at_300_°C_per_s": "7.0e+13", "log10_rate_constant_per_s": {"rev-vdW-DF2": [3.8, 5.7, 7.0], "r²SCAN+rVV10": [3.2, 5.1, 6.5], "optB88-vdW": [3.4, 5.3, 6.7], "RPBE": [6.1, 7.6, 8.6], "range": [2.9, 2.5, 2.1], "range_without_RPBE": [0.6, 0.6, 0.5]}}, "backward": {"rev-vdW-DF2_zero_point_change_to_the_top_eV": -0.01, "rev-vdW-DF2_prefactor_over_the_top_at_300_°C_per_s": "5.0e+11", "log10_rate_constant_per_s": {"rev-vdW-DF2": [0.5, 2.5, 3.9], "r²SCAN+rVV10": [-0.5, 1.6, 3.1], "optB88-vdW": [0.3, 2.3, 3.7], "RPBE": [-1.1, 1.1, 2.7], "range": [1.6, 1.4, 1.2], "range_without_RPBE": [1.0, 0.9, 0.8]}}}, "in_rev-vdW-DF2": {"apart": {"CH3NCH*": "C to 2 Rh; N to 1 Al and 1 Rh", "CH3NC*": "C to 1 Rh", "H*": "H to 1 Al and 2 Rh"}, "along_the_path": {"before": {"eV_against_the_top_on_the_structures_mesh": -0.01, "parting_C1–H2_Å": 1.25, "bonded": "C to 2 Rh; H to 1 Rh"}, "top": {"eV_against_the_top_on_the_structures_mesh": 0.0, "parting_C1–H2_Å": 1.38, "bonded": "C to 2 Rh; H to 1 Rh"}, "after": {"eV_against_the_top_on_the_structures_mesh": -0.82, "parting_C1–H2_Å": 3.06, "bonded": "C to 2 Rh; H to 1 Al and 2 Rh"}}, "at_the_top": {"bonds_to_the_slab_Å": {"C1–Rh(s)": [2.08, 2.24], "H2–Rh(s)": [1.68]}, "own_bonds_Å": {"C1–H2": 1.38, "C1–N3": 1.25, "N3–C4": 1.45, "C4–H5": 1.1, "C4–H6": 1.11, "C4–H7": 1.1}, "bader_charge_e": -0.32, "bader_charges_e": {"C1": 0.4, "H2": 0.0, "N3": -1.16, "C4": 0.35, "H5": 0.04, "H6": 0.02, "H7": 0.04}, "work_function_eV": {"clean": 5.05, "with_it": 4.72}, "d_band_centre_of_the_bonded_atoms_when_clean_eV": -1.61, "largest_move_of_a_slab_atom_Å": 0.16, "wavenumbers_cm-1": "155i 41 77 140 175 241 317 456 510 656 965 1073 1091 1367 1418 1429 1642 1803 2876 2973 3007", "structure_Å": "C1 0.00 0.00 1.55; H2 0.36 1.33 1.59; N3 0.18 -0.32 2.74; C4 -0.29 -1.53 3.39; H5 -0.73 -1.28 4.36; H6 -1.03 -2.07 2.77; H7 0.57 -2.19 3.58; Rh(s) 0.70 1.40 -0.05; Rh(s) -0.95 -0.87 -0.09"}}, "run_times": ["a search for a fragment's poses with the learned potential PET-MAD (71 atoms): 327 s on 16 vCPUs (AMD EPYC).", "a search for a step's saddles with the learned potential PET-MAD (71 atoms): 854 s on 16 vCPUs (AMD EPYC).", "rev-vdW-DF2 search for a saddle and its ends in our DFT code, with the learned potential PET-MAD choosing the steps (71 atoms): 710 s on 16 vCPUs (Intel Xeon).", "rev-vdW-DF2 relaxation of a slab in our DFT code (64 atoms): 21 s on 16 vCPUs (AMD EPYC).", "rev-vdW-DF2 single point on a slab in our DFT code, with a search for lower electronic states, 3 runs (64 to 71 atoms): 12 to 153 s each on 16 vCPUs (AMD EPYC).", "r²SCAN+rVV10 single point on a slab in our DFT code, with a search for lower electronic states, 2 runs (64 to 71 atoms): 72 to 194 s each on 16 vCPUs (AMD EPYC, Intel Xeon).", "optB88-vdW single point on a slab in our DFT code, with a search for lower electronic states, 2 runs (64 to 71 atoms): 21 to 100 s each on 16 vCPUs (AMD EPYC, Intel Xeon).", "RPBE single point on a slab in our DFT code, with a search for lower electronic states, 2 runs (64 to 71 atoms): 18 to 82 s each on 16 vCPUs (AMD EPYC, Intel Xeon).", "searches for saddles and their ends with a learned potential, and not DFT (71 atoms): 8 s on one shared H100.", "rev-vdW-DF2 force constants of an adsorbate by finite differences in our DFT code, 2 runs (71 atoms): 234 to 361 s each on 16 vCPUs (AMD EPYC)."]}